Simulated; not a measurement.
{"formula": "CaGeSi", "space_group": "P2/m", "property": "optical response and colour of a metal", "method": {"name": "r²SCAN", "program": "dft", "known_error": "In our tests on 21 metals, its reflectance near 633 nm missed the measured one by 4 percentage points in the median, but by 19 to 28 in copper, TiN and AuAl₂, and in an earlier test by 38 in VN."}, "notes": ["The spectrum is that of independent particles, without local fields or spin–orbit coupling. The free electrons' damping isn't calculated, but taken as 0.1 eV. The transitions between bands are smeared by 0.1 eV, and their lifetimes, which would smooth peaks and dips, are left out.", "A reflectance is a flat surface's at normal incidence, and the colour is that of its mirror reflection in daylight. They and ε are means over polarisations. The film is free-standing and has that mean ε, and the sunlight is AM1.5G. The sphere is far smaller than the wavelength, and a value for a range is a mean over photon energy.", "The lowest plasmon is taken as the first energy at which ε₁ rises through zero with an ε₂ under 2, or under 5 if that zero is sharp. The strongest peak of energy loss can lie far higher."], "caution": "The crystal's structure or ground state is in some doubt; see the notes after the results.", "values": {"unscreened_plasma_energy_of_free_electrons_eV": 1.87, "least_unscreened_plasma_energy_over_polarisations_eV": 1.6, "polarisation_of_plasmon_and_onset": "in the direction in which the crystal conducts best", "lowest_plasmon_eV": 0.66, "interband_onset_eV": null, "width_of_clear_window_above_plasmon_eV": 0.18, "reflectance_percent": {"450 nm": 51, "550 nm": 45, "633 nm": 42, "650 nm": 42}, "permittivity_at_633_nm": {"ε1": 19, "ε2": 8.9}, "interband_ε2": {"0.5 eV": 0.72, "0.75 eV": 0.48, "1 eV": 1.3, "1.25 eV": 2.8, "1.5 eV": 3.8, "2 eV": 9.2, "3 eV": 21, "5 eV": 11}, "colour_CIELAB": {"L*": 73, "a*": -1, "b*": -5, "C*": 6}, "sunlight_absorbed_by_an_opaque_piece_percent": 60, "daylight_through_a_10_nm_film_percent": 26, "width_of_hyperbolic_range_eV": 0.1, "absorption_of_a_small_sphere_in_water_um2_per_um3": {"400 to 700 nm": 7.2, "700 to 1350 nm": 1.4}, "mean_interband_ε2_from_800_to_2500_nm": 1.8}, "structure": {"cell": {"a": 5.721, "b": 3.903, "c": 6.756, "beta": 113.14}, "sites": [["Ca", "1a", 0, 0, 0], ["Ca", "1f", 0, 0.5, 0.5], ["Ge", "2m", 0.3999, 0, 0.7954], ["Si", "2n", 0.4048, 0.5, 0.306]], "relaxed_in": "r²SCAN", "starting_structure": "a calculated one from the Alexandria database"}, "ground_state": {"method": "r²SCAN", "program": "dft", "energy_above_hull_meV_per_atom": 16, "magnetic_order": "none"}, "notes_on_the_results": {"notes": ["The free electrons' plasma energy is 1.87 eV (2.3 nearly perpendicular to the bc plane, 1.7 at 3° from c and 1.6 along b). The plasmon is given for light polarised in the direction in which the crystal conducts best. With the transitions between bands, the lowest plasmon lies at 0.66 eV, where that polarisation's ε₁ rises through zero and ε₂, with the free electrons' part, is 2.7. With such a loss a zero counts only if its width is under a fifth of its energy, and this one's width is 0.12 eV, which depends on the assumed damping.", "Up to 8 eV, the mean ε₂ of the transitions between bands has a local peak of 24 at 2.8 eV. For light polarised in the direction in which the crystal conducts best, the ε₂ of the transitions between bands is already over 1 at 0.3 eV, the lowest energy that is looked at, so no onset is given. But it falls under 1 higher up. Counting only energies below 5 eV, it stays there longest from 0.63 eV, and that stretch ends at 0.84 eV. It stays under 1 from the plasmon up to 0.84 eV, which is a clear window of 0.18 eV.", "At 633 nm, depending on the polarisation, the reflectance runs from 37 to 45%, a contrast of 8 points.", "Between 0.5 and 5 eV, a small sphere of it in water absorbs with its most prominent peak at 0.59 eV, where its cross-section for each volume is 6.6 μm² per μm³ and ε is −3.3 + 3.5i for the polarisation that absorbs most. By 5 eV that cross-section has risen further, to 57. The sphere's plasmon needs ε₁ near −3.5 and a small ε₂.", "From 0.48 eV to 0.58 eV the crystal is hyperbolic: ε₁ is negative for one polarisation and positive for another, and in both larger in size than ε₂. The loss matters least at 0.51 eV, where ε is −8.8 + 4.8i perpendicular to the bc plane and 4.4 + 2.3i along b. Its lower end is set by the positive ε₁, and just beyond it ε is 2.4 + 3.0i along b. Its upper end is set by the negative ε₁, and just beyond it ε is −3.3 + 3.5i perpendicular to the bc plane.", "The remaining notes are on the crystal's structure and ground state.", "Another structure of this formula, one from OQMD in space group R-3m, lies 7 meV per atom below the crystal."]}, "run_times": {"this_property": ["r²SCAN single point with independent-particle optics (6 atoms, 490 k-points, 245-point k-mesh for the optics, 79 bands, k·p interpolation between the k-points): 86 s on 4 vCPUs (Intel Xeon)."]}}